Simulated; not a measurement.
{"series": "XPS shifts: pairs of H in oxygen vacancies in amorphous In–Ga–Zn oxides in which Zn is 1/6 of the cations", "what_changes": "how much of the rest is Ga, in place of In, and the rate of cooling where the members' names differ in it", "about": "These values are gathered from the members' own records, and the series may have further members that aren't given here. A pair of members is compared in the methods that have both. The methods disagree on it if two put it in opposite orders, each by more than any stated margin, and it's otherwise too close to tell if one is within that margin. Signs are counted likewise. A percentage is null where the mean size is within the margin. Agreement between methods doesn't show that they're right.", "quantities": [{"quantity": "the mean over a film of the In 3d shift of the nearest metal to an H on metal at charge +2, with the hole, in eV", "methods_and_checks": ["Plane-wave PAW DFT in VASP 6.6.1, with the potentials In_d, Ga_d_GW, Zn, O and H, at 450 eV, in a periodic amorphous cell of about 72 metal atoms, made self-consistent at the one k-point (¼, ¼, ¼). Each run begins with a rough one in PBEsol, which in a charged cell gives a BRMIX warning, as it starts from neutral atoms. Every run is a single point at a structure that r²SCAN relaxed in our DFT code, in a cell that a learned potential had quenched. A defect's structure is a minimum from a search about one site. It needn't be the lowest there, nor its charge the stable one. The cell has one defect for about 100 O, and a uniform background cancels any charge. Its O are matched to the perfect film's by the least movement, which also names any vacant site, and a distance from the defect is from the nearest of that site and its H. r²SCAN and LAK are meta-GGAs, and HSE06 is a screened hybrid. A shift is a core electron's binding energy, as XPS sees it, less its element's mean in the perfect cell. An initial-state shift has no hole, and is that of the depth of r²SCAN's 1s level, for the metals too. A shift with the hole comes from the cost in total energy of taking an electron from one atom's O 1s, In 3d, Ga 2p or Zn 2p shell and out of the cell, while the valence electrons relax, without spin, and the atoms and the other core electrons are held. That cost less the 1s level's depth is set against its mean over eight O, or two atoms of that metal, drawn at random from the perfect cell, and the difference is added to the initial-state shift. A defect's cell is aligned with the perfect one on the levels of the half of the atoms that lie furthest from the defect. The atoms described are any hydroxyl's O, the nearest metal to any H on metal and, where electrons are trapped, the nearby metal or pair of metals whose spheres gain most s electrons in r²SCAN. Beside an H, those must also match the metals that hold the electrons in our DFT code. If that leaves no O or no metal, the most changed one is added, which is that within 4 Å whose 1s level the defect moves most, up or down. In, Ga and Zn count as bonded to O within 2.65, 2.35 and 2.5 Å, and to H within 2.45, 2.2 and 2.25, and H to O within 1.3. An initial-state shift can have the wrong sign beside a defect: in our first 450 or so defects, r²SCAN's hole added 0.4 to 1.0 eV at a hydroxyl, and took 0.3 to 1.0 eV from a metal with trapped electrons, 0.2 ± 0.1 from a hydride's metal and 0.1 ± 0.2 from an O beside a vacancy. Beside a charged defect that was alone, with no free carriers, the shifts would be roughly 0.2 eV higher for each positive charge and lower for each negative one, which can be 100% of them, and that isn't added. The few drawn atoms leave the zero of the shifts with a hole unsure by about 0.04 eV, or 8% of a shift of 0.5 eV. In five defects' cells, a cutoff of 600 eV or four k-points moved r²SCAN's shifts by at most 0.01 eV, or 2% of their mean size. Between gases, such shifts were within about 5% of those of PySCF with all electrons, though each metal had only two or three gases. No larger cell was tried, and no second code has repeated a film. Against hydroxyls' measured O 1s shifts in eight crystalline hydroxides and oxyhydroxides, r²SCAN's were 14% (0.16 eV) off on average, mostly too small, which passes our bar of 25%. LAK's and HSE06's were 12% off. In amorphous InGaZnO₄, ZnGa₂O₄ and ZnAl₂O₄, seven separations of O 1s from a metal's line, less the same in that metal's own oxide, were 92% (0.23 eV) off in r²SCAN, which misses that bar, though the sources themselves scatter by 0.1 to 0.3 eV. The shifts of metal–metal bonds in GaSe and InSe had the right sign and were 33% too small, but are too few for a test. No shift at a vacancy or a hydride was checked. Sites with no such form, which can be most of them, give no value. Two sites that lead to one form count once, and a quantity is over those that have it in all its methods. The methods share their atoms, so they can agree on a difference that is only the sample's scatter."], "members": [{"member": "In:Ga:Zn = 5:0:1, cooled at 30 K/ps", "note": "Over 4 values, with a standard error of about 0.11. In 1, the form leaves a lasting rearrangement of the film.", "r²SCAN": 0.4, "LAK": 0.39, "HSE06": 0.42}, {"member": "In:Ga:Zn = 4:1:1, cooled at 10 K/ps", "note": "Over 6 values, with a standard error of about 0.08. In 1, the form leaves a lasting rearrangement of the film. In 1, the form relaxes to another structure in HSE06.", "r²SCAN": 0.21, "LAK": 0.21, "HSE06": 0.23}], "agreement": {"margin": 0.16, "all methods": {"on_each_member's_sign": {"agree": 2, "disagree": 0}, "on_each_pair's_order": {"agree": 1, "disagree": 0}}, "LAK against r²SCAN": {"on_each_member's_sign": {"agree": 2, "disagree": 0}, "on_each_pair's_order": {"agree": 1, "disagree": 0}, "mean_difference": -0.005, "mean_absolute_difference_as_percent_of_the_mean_size": 1.6, "mean_absolute_difference_in_changes_between_members_as_percent_of_their_mean_size": 5.3}, "HSE06 against r²SCAN": {"on_each_member's_sign": {"agree": 2, "disagree": 0}, "on_each_pair's_order": {"agree": 1, "disagree": 0}, "mean_difference": 0.02, "mean_absolute_difference_as_percent_of_the_mean_size": 6.6, "mean_absolute_difference_in_changes_between_members_as_percent_of_their_mean_size": 0.0}}}, {"quantity": "the mean over a film of the In 3d shift of the nearest metal to an H on metal at charge 0, with the hole, in eV", "methods_and_checks": ["Plane-wave PAW DFT in VASP 6.6.1, with the potentials In_d, Ga_d_GW, Zn, O and H, at 450 eV, in a periodic amorphous cell of about 72 metal atoms, made self-consistent at the one k-point (¼, ¼, ¼). Each run begins with a rough one in PBEsol, which in a charged cell gives a BRMIX warning, as it starts from neutral atoms. Every run is a single point at a structure that r²SCAN relaxed in our DFT code, in a cell that a learned potential had quenched. A defect's structure is a minimum from a search about one site. It needn't be the lowest there, nor its charge the stable one. The cell has one defect for about 100 O, and a uniform background cancels any charge. Its O are matched to the perfect film's by the least movement, which also names any vacant site, and a distance from the defect is from the nearest of that site and its H. r²SCAN and LAK are meta-GGAs, and HSE06 is a screened hybrid. A shift is a core electron's binding energy, as XPS sees it, less its element's mean in the perfect cell. An initial-state shift has no hole, and is that of the depth of r²SCAN's 1s level, for the metals too. A shift with the hole comes from the cost in total energy of taking an electron from one atom's O 1s, In 3d, Ga 2p or Zn 2p shell and out of the cell, while the valence electrons relax, without spin, and the atoms and the other core electrons are held. That cost less the 1s level's depth is set against its mean over eight O, or two atoms of that metal, drawn at random from the perfect cell, and the difference is added to the initial-state shift. A defect's cell is aligned with the perfect one on the levels of the half of the atoms that lie furthest from the defect. The atoms described are any hydroxyl's O, the nearest metal to any H on metal and, where electrons are trapped, the nearby metal or pair of metals whose spheres gain most s electrons in r²SCAN. Beside an H, those must also match the metals that hold the electrons in our DFT code. If that leaves no O or no metal, the most changed one is added, which is that within 4 Å whose 1s level the defect moves most, up or down. In, Ga and Zn count as bonded to O within 2.65, 2.35 and 2.5 Å, and to H within 2.45, 2.2 and 2.25, and H to O within 1.3. An initial-state shift can have the wrong sign beside a defect: in our first 450 or so defects, r²SCAN's hole added 0.4 to 1.0 eV at a hydroxyl, and took 0.3 to 1.0 eV from a metal with trapped electrons, 0.2 ± 0.1 from a hydride's metal and 0.1 ± 0.2 from an O beside a vacancy. Beside a charged defect that was alone, with no free carriers, the shifts would be roughly 0.2 eV higher for each positive charge and lower for each negative one, which can be 100% of them, and that isn't added. The few drawn atoms leave the zero of the shifts with a hole unsure by about 0.04 eV, or 8% of a shift of 0.5 eV. In five defects' cells, a cutoff of 600 eV or four k-points moved r²SCAN's shifts by at most 0.01 eV, or 2% of their mean size. Between gases, such shifts were within about 5% of those of PySCF with all electrons, though each metal had only two or three gases. No larger cell was tried, and no second code has repeated a film. Against hydroxyls' measured O 1s shifts in eight crystalline hydroxides and oxyhydroxides, r²SCAN's were 14% (0.16 eV) off on average, mostly too small, which passes our bar of 25%. LAK's and HSE06's were 12% off. In amorphous InGaZnO₄, ZnGa₂O₄ and ZnAl₂O₄, seven separations of O 1s from a metal's line, less the same in that metal's own oxide, were 92% (0.23 eV) off in r²SCAN, which misses that bar, though the sources themselves scatter by 0.1 to 0.3 eV. The shifts of metal–metal bonds in GaSe and InSe had the right sign and were 33% too small, but are too few for a test. No shift at a vacancy or a hydride was checked. Sites with no such form, which can be most of them, give no value. Two sites that lead to one form count once, and a quantity is over those that have it in all its methods. The methods share their atoms, so they can agree on a difference that is only the sample's scatter."], "members": [{"member": "In:Ga:Zn = 5:0:1, cooled at 30 K/ps", "note": "Over 12 values, with a standard error of about 0.05. In 1, the form relaxes to another structure in HSE06. In 3, the form leaves a lasting rearrangement of the film.", "r²SCAN": 0.14, "LAK": 0.13, "HSE06": 0.15}, {"member": "In:Ga:Zn = 4:1:1, cooled at 10 K/ps", "note": "Over 10 values, with a standard error of about 0.08. In 4, the form leaves a lasting rearrangement of the film.", "r²SCAN": 0.0, "LAK": 0.0, "HSE06": 0.0}, {"member": "In:Ga:Zn = 3:2:1, cooled at 10 K/ps", "note": "Over 6 values, with a standard error of about 0.19.", "r²SCAN": -0.07, "LAK": -0.08, "HSE06": -0.09}, {"member": "In:Ga:Zn = 2:3:1, cooled at 10 K/ps", "note": "Over 5 values, with a standard error of about 0.08. In 1, the form leaves a lasting rearrangement of the film.", "r²SCAN": 0.02, "LAK": 0.0, "HSE06": 0.03}], "agreement": {"margin": 0.27, "all methods": {"on_each_member's_sign": {"agree": 0, "disagree": 0, "too_close_to_tell": 4}, "on_each_pair's_order": {"agree": 0, "disagree": 0, "too_close_to_tell": 6}}, "LAK against r²SCAN": {"on_each_member's_sign": {"agree": 0, "disagree": 0, "too_close_to_tell": 4}, "on_each_pair's_order": {"agree": 0, "disagree": 0, "too_close_to_tell": 6}, "mean_difference": -0.01, "mean_absolute_difference_as_percent_of_the_mean_size": null, "mean_absolute_difference_in_changes_between_members_as_percent_of_their_mean_size": null}, "HSE06 against r²SCAN": {"on_each_member's_sign": {"agree": 0, "disagree": 0, "too_close_to_tell": 4}, "on_each_pair's_order": {"agree": 0, "disagree": 0, "too_close_to_tell": 6}, "mean_difference": 0.0, "mean_absolute_difference_as_percent_of_the_mean_size": null, "mean_absolute_difference_in_changes_between_members_as_percent_of_their_mean_size": null}}}, {"quantity": "the mean over a film of the O 1s shift of a hydroxyl's O at charge +2, with the hole, in eV", "methods_and_checks": ["Plane-wave PAW DFT in VASP 6.6.1, with the potentials In_d, Ga_d_GW, Zn, O and H, at 450 eV, in a periodic amorphous cell of about 72 metal atoms, made self-consistent at the one k-point (¼, ¼, ¼). Each run begins with a rough one in PBEsol, which in a charged cell gives a BRMIX warning, as it starts from neutral atoms. Every run is a single point at a structure that r²SCAN relaxed in our DFT code, in a cell that a learned potential had quenched. A defect's structure is a minimum from a search about one site. It needn't be the lowest there, nor its charge the stable one. The cell has one defect for about 100 O, and a uniform background cancels any charge. Its O are matched to the perfect film's by the least movement, which also names any vacant site, and a distance from the defect is from the nearest of that site and its H. r²SCAN and LAK are meta-GGAs, and HSE06 is a screened hybrid. A shift is a core electron's binding energy, as XPS sees it, less its element's mean in the perfect cell. An initial-state shift has no hole, and is that of the depth of r²SCAN's 1s level, for the metals too. A shift with the hole comes from the cost in total energy of taking an electron from one atom's O 1s, In 3d, Ga 2p or Zn 2p shell and out of the cell, while the valence electrons relax, without spin, and the atoms and the other core electrons are held. That cost less the 1s level's depth is set against its mean over eight O, or two atoms of that metal, drawn at random from the perfect cell, and the difference is added to the initial-state shift. A defect's cell is aligned with the perfect one on the levels of the half of the atoms that lie furthest from the defect. The atoms described are any hydroxyl's O, the nearest metal to any H on metal and, where electrons are trapped, the nearby metal or pair of metals whose spheres gain most s electrons in r²SCAN. Beside an H, those must also match the metals that hold the electrons in our DFT code. If that leaves no O or no metal, the most changed one is added, which is that within 4 Å whose 1s level the defect moves most, up or down. In, Ga and Zn count as bonded to O within 2.65, 2.35 and 2.5 Å, and to H within 2.45, 2.2 and 2.25, and H to O within 1.3. An initial-state shift can have the wrong sign beside a defect: in our first 450 or so defects, r²SCAN's hole added 0.4 to 1.0 eV at a hydroxyl, and took 0.3 to 1.0 eV from a metal with trapped electrons, 0.2 ± 0.1 from a hydride's metal and 0.1 ± 0.2 from an O beside a vacancy. Beside a charged defect that was alone, with no free carriers, the shifts would be roughly 0.2 eV higher for each positive charge and lower for each negative one, which can be 100% of them, and that isn't added. The few drawn atoms leave the zero of the shifts with a hole unsure by about 0.04 eV, or 8% of a shift of 0.5 eV. In five defects' cells, a cutoff of 600 eV or four k-points moved r²SCAN's shifts by at most 0.01 eV, or 2% of their mean size. Between gases, such shifts were within about 5% of those of PySCF with all electrons, though each metal had only two or three gases. No larger cell was tried, and no second code has repeated a film. Against hydroxyls' measured O 1s shifts in eight crystalline hydroxides and oxyhydroxides, r²SCAN's were 14% (0.16 eV) off on average, mostly too small, which passes our bar of 25%. LAK's and HSE06's were 12% off. In amorphous InGaZnO₄, ZnGa₂O₄ and ZnAl₂O₄, seven separations of O 1s from a metal's line, less the same in that metal's own oxide, were 92% (0.23 eV) off in r²SCAN, which misses that bar, though the sources themselves scatter by 0.1 to 0.3 eV. The shifts of metal–metal bonds in GaSe and InSe had the right sign and were 33% too small, but are too few for a test. No shift at a vacancy or a hydride was checked. Sites with no such form, which can be most of them, give no value. Two sites that lead to one form count once, and a quantity is over those that have it in all its methods. The methods share their atoms, so they can agree on a difference that is only the sample's scatter."], "members": [{"member": "In:Ga:Zn = 5:0:1, cooled at 30 K/ps", "note": "Over 7 values, with a standard error of about 0.11. In 1, the form leaves a lasting rearrangement of the film.", "r²SCAN": 1.55, "LAK": 1.71, "HSE06": 1.55}, {"member": "In:Ga:Zn = 4:1:1, cooled at 10 K/ps", "note": "Over 7 values, with a standard error of about 0.13. In 1, the form leaves a lasting rearrangement of the film. In 1, the form relaxes to another structure in HSE06.", "r²SCAN": 1.63, "LAK": 1.77, "HSE06": 1.65}, {"member": "In:Ga:Zn = 3:2:1, cooled at 10 K/ps", "note": "Over 8 values, with a standard error of about 0.12.", "r²SCAN": 1.66, "LAK": 1.79, "HSE06": 1.68}, {"member": "In:Ga:Zn = 2:3:1, cooled at 10 K/ps", "note": "Over 8 values, with a standard error of about 0.12. In 1, the form leaves a lasting rearrangement of the film.", "r²SCAN": 1.54, "LAK": 1.67, "HSE06": 1.56}, {"member": "In:Ga:Zn = 1:4:1, cooled at 10 K/ps", "note": "Over 9 values, with a standard error of about 0.12. In 1, the form lies over another that a wider search found at its site. In 1, the form leaves a lasting rearrangement of the film. In 1, the form relaxes to another structure in HSE06.", "r²SCAN": 1.41, "LAK": 1.54, "HSE06": 1.42}, {"member": "In:Ga:Zn = 0:5:1, cooled at 10 K/ps", "note": "Over 8 values, with a standard error of about 0.17.", "r²SCAN": 1.49, "LAK": 1.6, "HSE06": 1.51}], "agreement": {"margin": 0.24, "all methods": {"on_each_member's_sign": {"agree": 6, "disagree": 0}, "on_each_pair's_order": {"agree": 1, "disagree": 0, "too_close_to_tell": 14}}, "LAK against r²SCAN": {"on_each_member's_sign": {"agree": 6, "disagree": 0}, "on_each_pair's_order": {"agree": 1, "disagree": 0, "too_close_to_tell": 14}, "mean_difference": 0.133, "mean_absolute_difference_as_percent_of_the_mean_size": 8.6, "mean_absolute_difference_in_changes_between_members_as_percent_of_their_mean_size": null}, "HSE06 against r²SCAN": {"on_each_member's_sign": {"agree": 6, "disagree": 0}, "on_each_pair's_order": {"agree": 1, "disagree": 0, "too_close_to_tell": 14}, "mean_difference": 0.015, "mean_absolute_difference_as_percent_of_the_mean_size": 1.0, "mean_absolute_difference_in_changes_between_members_as_percent_of_their_mean_size": null}}}, {"quantity": "the mean over a film of the O 1s shift of the most changed O within 4 Å at charge 0, with the hole, in eV", "methods_and_checks": ["Plane-wave PAW DFT in VASP 6.6.1, with the potentials In_d, Ga_d_GW, Zn, O and H, at 450 eV, in a periodic amorphous cell of about 72 metal atoms, made self-consistent at the one k-point (¼, ¼, ¼). Each run begins with a rough one in PBEsol, which in a charged cell gives a BRMIX warning, as it starts from neutral atoms. Every run is a single point at a structure that r²SCAN relaxed in our DFT code, in a cell that a learned potential had quenched. A defect's structure is a minimum from a search about one site. It needn't be the lowest there, nor its charge the stable one. The cell has one defect for about 100 O, and a uniform background cancels any charge. Its O are matched to the perfect film's by the least movement, which also names any vacant site, and a distance from the defect is from the nearest of that site and its H. r²SCAN and LAK are meta-GGAs, and HSE06 is a screened hybrid. A shift is a core electron's binding energy, as XPS sees it, less its element's mean in the perfect cell. An initial-state shift has no hole, and is that of the depth of r²SCAN's 1s level, for the metals too. A shift with the hole comes from the cost in total energy of taking an electron from one atom's O 1s, In 3d, Ga 2p or Zn 2p shell and out of the cell, while the valence electrons relax, without spin, and the atoms and the other core electrons are held. That cost less the 1s level's depth is set against its mean over eight O, or two atoms of that metal, drawn at random from the perfect cell, and the difference is added to the initial-state shift. A defect's cell is aligned with the perfect one on the levels of the half of the atoms that lie furthest from the defect. The atoms described are any hydroxyl's O, the nearest metal to any H on metal and, where electrons are trapped, the nearby metal or pair of metals whose spheres gain most s electrons in r²SCAN. Beside an H, those must also match the metals that hold the electrons in our DFT code. If that leaves no O or no metal, the most changed one is added, which is that within 4 Å whose 1s level the defect moves most, up or down. In, Ga and Zn count as bonded to O within 2.65, 2.35 and 2.5 Å, and to H within 2.45, 2.2 and 2.25, and H to O within 1.3. An initial-state shift can have the wrong sign beside a defect: in our first 450 or so defects, r²SCAN's hole added 0.4 to 1.0 eV at a hydroxyl, and took 0.3 to 1.0 eV from a metal with trapped electrons, 0.2 ± 0.1 from a hydride's metal and 0.1 ± 0.2 from an O beside a vacancy. Beside a charged defect that was alone, with no free carriers, the shifts would be roughly 0.2 eV higher for each positive charge and lower for each negative one, which can be 100% of them, and that isn't added. The few drawn atoms leave the zero of the shifts with a hole unsure by about 0.04 eV, or 8% of a shift of 0.5 eV. In five defects' cells, a cutoff of 600 eV or four k-points moved r²SCAN's shifts by at most 0.01 eV, or 2% of their mean size. Between gases, such shifts were within about 5% of those of PySCF with all electrons, though each metal had only two or three gases. No larger cell was tried, and no second code has repeated a film. Against hydroxyls' measured O 1s shifts in eight crystalline hydroxides and oxyhydroxides, r²SCAN's were 14% (0.16 eV) off on average, mostly too small, which passes our bar of 25%. LAK's and HSE06's were 12% off. In amorphous InGaZnO₄, ZnGa₂O₄ and ZnAl₂O₄, seven separations of O 1s from a metal's line, less the same in that metal's own oxide, were 92% (0.23 eV) off in r²SCAN, which misses that bar, though the sources themselves scatter by 0.1 to 0.3 eV. The shifts of metal–metal bonds in GaSe and InSe had the right sign and were 33% too small, but are too few for a test. No shift at a vacancy or a hydride was checked. Sites with no such form, which can be most of them, give no value. Two sites that lead to one form count once, and a quantity is over those that have it in all its methods. The methods share their atoms, so they can agree on a difference that is only the sample's scatter."], "members": [{"member": "In:Ga:Zn = 5:0:1, cooled at 30 K/ps", "note": "Over 8 values, with a standard error of about 0.13. In 1, the form relaxes to another structure in HSE06. In 2, the form leaves a lasting rearrangement of the film.", "r²SCAN": -0.12, "LAK": -0.12, "HSE06": -0.13}, {"member": "In:Ga:Zn = 4:1:1, cooled at 10 K/ps", "note": "Over 7 values, with a standard error of about 0.12. In 2, the form leaves a lasting rearrangement of the film.", "r²SCAN": 0.15, "LAK": 0.15, "HSE06": 0.14}, {"member": "In:Ga:Zn = 3:2:1, cooled at 10 K/ps", "note": "Over 8 values, with a standard error of about 0.22. In 2, the form leaves a lasting rearrangement of the film.", "r²SCAN": -0.09, "LAK": -0.09, "HSE06": -0.09}, {"member": "In:Ga:Zn = 2:3:1, cooled at 10 K/ps", "note": "Over 8 values, with a standard error of about 0.16. In 1, the form leaves a lasting rearrangement of the film.", "r²SCAN": -0.14, "LAK": -0.13, "HSE06": -0.15}, {"member": "In:Ga:Zn = 1:4:1, cooled at 10 K/ps", "note": "Over 8 values, with a standard error of about 0.20. In 3, the form leaves a lasting rearrangement of the film.", "r²SCAN": 0.13, "LAK": 0.12, "HSE06": 0.13}, {"member": "In:Ga:Zn = 0:5:1, cooled at 10 K/ps", "note": "Over 8 values, with a standard error of about 0.20. In 1, the form leaves a lasting rearrangement of the film.", "r²SCAN": 0.09, "LAK": 0.09, "HSE06": 0.1}], "agreement": {"margin": 0.3, "all methods": {"on_each_member's_sign": {"agree": 0, "disagree": 0, "too_close_to_tell": 6}, "on_each_pair's_order": {"agree": 0, "disagree": 0, "too_close_to_tell": 15}}, "LAK against r²SCAN": {"on_each_member's_sign": {"agree": 0, "disagree": 0, "too_close_to_tell": 6}, "on_each_pair's_order": {"agree": 0, "disagree": 0, "too_close_to_tell": 15}, "mean_difference": 0.0, "mean_absolute_difference_as_percent_of_the_mean_size": null, "mean_absolute_difference_in_changes_between_members_as_percent_of_their_mean_size": null}, "HSE06 against r²SCAN": {"on_each_member's_sign": {"agree": 0, "disagree": 0, "too_close_to_tell": 6}, "on_each_pair's_order": {"agree": 0, "disagree": 0, "too_close_to_tell": 15}, "mean_difference": -0.00333, "mean_absolute_difference_as_percent_of_the_mean_size": null, "mean_absolute_difference_in_changes_between_members_as_percent_of_their_mean_size": null}}}, {"quantity": "the mean over a film of the change from the perfect film in the mean initial-state shift of the O other than a hydroxyl's within 4 Å of the defect at charge +2, in eV", "methods_and_checks": ["Plane-wave PAW DFT in VASP 6.6.1, with the potentials In_d, Ga_d_GW, Zn, O and H, at 450 eV, in a periodic amorphous cell of about 72 metal atoms, made self-consistent at the one k-point (¼, ¼, ¼). Each run begins with a rough one in PBEsol, which in a charged cell gives a BRMIX warning, as it starts from neutral atoms. Every run is a single point at a structure that r²SCAN relaxed in our DFT code, in a cell that a learned potential had quenched. A defect's structure is a minimum from a search about one site. It needn't be the lowest there, nor its charge the stable one. The cell has one defect for about 100 O, and a uniform background cancels any charge. Its O are matched to the perfect film's by the least movement, which also names any vacant site, and a distance from the defect is from the nearest of that site and its H. r²SCAN and LAK are meta-GGAs, and HSE06 is a screened hybrid. A shift is a core electron's binding energy, as XPS sees it, less its element's mean in the perfect cell. An initial-state shift has no hole, and is that of the depth of r²SCAN's 1s level, for the metals too. A shift with the hole comes from the cost in total energy of taking an electron from one atom's O 1s, In 3d, Ga 2p or Zn 2p shell and out of the cell, while the valence electrons relax, without spin, and the atoms and the other core electrons are held. That cost less the 1s level's depth is set against its mean over eight O, or two atoms of that metal, drawn at random from the perfect cell, and the difference is added to the initial-state shift. A defect's cell is aligned with the perfect one on the levels of the half of the atoms that lie furthest from the defect. The atoms described are any hydroxyl's O, the nearest metal to any H on metal and, where electrons are trapped, the nearby metal or pair of metals whose spheres gain most s electrons in r²SCAN. Beside an H, those must also match the metals that hold the electrons in our DFT code. If that leaves no O or no metal, the most changed one is added, which is that within 4 Å whose 1s level the defect moves most, up or down. In, Ga and Zn count as bonded to O within 2.65, 2.35 and 2.5 Å, and to H within 2.45, 2.2 and 2.25, and H to O within 1.3. An initial-state shift can have the wrong sign beside a defect: in our first 450 or so defects, r²SCAN's hole added 0.4 to 1.0 eV at a hydroxyl, and took 0.3 to 1.0 eV from a metal with trapped electrons, 0.2 ± 0.1 from a hydride's metal and 0.1 ± 0.2 from an O beside a vacancy. Beside a charged defect that was alone, with no free carriers, the shifts would be roughly 0.2 eV higher for each positive charge and lower for each negative one, which can be 100% of them, and that isn't added. The few drawn atoms leave the zero of the shifts with a hole unsure by about 0.04 eV, or 8% of a shift of 0.5 eV. In five defects' cells, a cutoff of 600 eV or four k-points moved r²SCAN's shifts by at most 0.01 eV, or 2% of their mean size. Between gases, such shifts were within about 5% of those of PySCF with all electrons, though each metal had only two or three gases. No larger cell was tried, and no second code has repeated a film. Against hydroxyls' measured O 1s shifts in eight crystalline hydroxides and oxyhydroxides, r²SCAN's were 14% (0.16 eV) off on average, mostly too small, which passes our bar of 25%. LAK's and HSE06's were 12% off. In amorphous InGaZnO₄, ZnGa₂O₄ and ZnAl₂O₄, seven separations of O 1s from a metal's line, less the same in that metal's own oxide, were 92% (0.23 eV) off in r²SCAN, which misses that bar, though the sources themselves scatter by 0.1 to 0.3 eV. The shifts of metal–metal bonds in GaSe and InSe had the right sign and were 33% too small, but are too few for a test. No shift at a vacancy or a hydride was checked. Sites with no such form, which can be most of them, give no value. Two sites that lead to one form count once, and a quantity is over those that have it in all its methods. The methods share their atoms, so they can agree on a difference that is only the sample's scatter."], "members": [{"member": "In:Ga:Zn = 5:0:1, cooled at 30 K/ps", "note": "Over 7 values, with a standard error of about 0.02. In 1, the form leaves a lasting rearrangement of the film.", "r²SCAN": 0.16}, {"member": "In:Ga:Zn = 4:1:1, cooled at 10 K/ps", "note": "Over 7 values, with a standard error of about 0.02. In 1, the form leaves a lasting rearrangement of the film. In 1, the form relaxes to another structure in HSE06.", "r²SCAN": 0.19}, {"member": "In:Ga:Zn = 3:2:1, cooled at 10 K/ps", "note": "Over 8 values, with a standard error of about 0.02.", "r²SCAN": 0.2}, {"member": "In:Ga:Zn = 2:3:1, cooled at 10 K/ps", "note": "Over 8 values, with a standard error of about 0.03. In 1, the form leaves a lasting rearrangement of the film.", "r²SCAN": 0.2}, {"member": "In:Ga:Zn = 1:4:1, cooled at 10 K/ps", "note": "Over 9 values, with a standard error of about 0.02. In 1, the form lies over another that a wider search found at its site. In 1, the form leaves a lasting rearrangement of the film. In 1, the form relaxes to another structure in HSE06.", "r²SCAN": 0.17}, {"member": "In:Ga:Zn = 0:5:1, cooled at 10 K/ps", "note": "Over 8 values, with a standard error of about 0.02.", "r²SCAN": 0.23}]}, {"quantity": "the mean over a film of the change from the perfect film in the mean initial-state shift of the O within 4 Å of the defect at charge 0, in eV", "methods_and_checks": ["Plane-wave PAW DFT in VASP 6.6.1, with the potentials In_d, Ga_d_GW, Zn, O and H, at 450 eV, in a periodic amorphous cell of about 72 metal atoms, made self-consistent at the one k-point (¼, ¼, ¼). Each run begins with a rough one in PBEsol, which in a charged cell gives a BRMIX warning, as it starts from neutral atoms. Every run is a single point at a structure that r²SCAN relaxed in our DFT code, in a cell that a learned potential had quenched. A defect's structure is a minimum from a search about one site. It needn't be the lowest there, nor its charge the stable one. The cell has one defect for about 100 O, and a uniform background cancels any charge. Its O are matched to the perfect film's by the least movement, which also names any vacant site, and a distance from the defect is from the nearest of that site and its H. r²SCAN and LAK are meta-GGAs, and HSE06 is a screened hybrid. A shift is a core electron's binding energy, as XPS sees it, less its element's mean in the perfect cell. An initial-state shift has no hole, and is that of the depth of r²SCAN's 1s level, for the metals too. A shift with the hole comes from the cost in total energy of taking an electron from one atom's O 1s, In 3d, Ga 2p or Zn 2p shell and out of the cell, while the valence electrons relax, without spin, and the atoms and the other core electrons are held. That cost less the 1s level's depth is set against its mean over eight O, or two atoms of that metal, drawn at random from the perfect cell, and the difference is added to the initial-state shift. A defect's cell is aligned with the perfect one on the levels of the half of the atoms that lie furthest from the defect. The atoms described are any hydroxyl's O, the nearest metal to any H on metal and, where electrons are trapped, the nearby metal or pair of metals whose spheres gain most s electrons in r²SCAN. Beside an H, those must also match the metals that hold the electrons in our DFT code. If that leaves no O or no metal, the most changed one is added, which is that within 4 Å whose 1s level the defect moves most, up or down. In, Ga and Zn count as bonded to O within 2.65, 2.35 and 2.5 Å, and to H within 2.45, 2.2 and 2.25, and H to O within 1.3. An initial-state shift can have the wrong sign beside a defect: in our first 450 or so defects, r²SCAN's hole added 0.4 to 1.0 eV at a hydroxyl, and took 0.3 to 1.0 eV from a metal with trapped electrons, 0.2 ± 0.1 from a hydride's metal and 0.1 ± 0.2 from an O beside a vacancy. Beside a charged defect that was alone, with no free carriers, the shifts would be roughly 0.2 eV higher for each positive charge and lower for each negative one, which can be 100% of them, and that isn't added. The few drawn atoms leave the zero of the shifts with a hole unsure by about 0.04 eV, or 8% of a shift of 0.5 eV. In five defects' cells, a cutoff of 600 eV or four k-points moved r²SCAN's shifts by at most 0.01 eV, or 2% of their mean size. Between gases, such shifts were within about 5% of those of PySCF with all electrons, though each metal had only two or three gases. No larger cell was tried, and no second code has repeated a film. Against hydroxyls' measured O 1s shifts in eight crystalline hydroxides and oxyhydroxides, r²SCAN's were 14% (0.16 eV) off on average, mostly too small, which passes our bar of 25%. LAK's and HSE06's were 12% off. In amorphous InGaZnO₄, ZnGa₂O₄ and ZnAl₂O₄, seven separations of O 1s from a metal's line, less the same in that metal's own oxide, were 92% (0.23 eV) off in r²SCAN, which misses that bar, though the sources themselves scatter by 0.1 to 0.3 eV. The shifts of metal–metal bonds in GaSe and InSe had the right sign and were 33% too small, but are too few for a test. No shift at a vacancy or a hydride was checked. Sites with no such form, which can be most of them, give no value. Two sites that lead to one form count once, and a quantity is over those that have it in all its methods. The methods share their atoms, so they can agree on a difference that is only the sample's scatter."], "members": [{"member": "In:Ga:Zn = 5:0:1, cooled at 30 K/ps", "note": "Over 8 values, with a standard error of about 0.02. In 1, the form relaxes to another structure in HSE06. In 2, the form leaves a lasting rearrangement of the film.", "r²SCAN": 0.02}, {"member": "In:Ga:Zn = 4:1:1, cooled at 10 K/ps", "note": "Over 7 values, with a standard error of about 0.02. In 2, the form leaves a lasting rearrangement of the film.", "r²SCAN": -0.01}, {"member": "In:Ga:Zn = 3:2:1, cooled at 10 K/ps", "note": "Over 8 values, with a standard error of about 0.05. In 2, the form leaves a lasting rearrangement of the film.", "r²SCAN": 0.04}, {"member": "In:Ga:Zn = 2:3:1, cooled at 10 K/ps", "note": "Over 8 values, with a standard error of about 0.02. In 1, the form leaves a lasting rearrangement of the film.", "r²SCAN": 0.0}, {"member": "In:Ga:Zn = 1:4:1, cooled at 10 K/ps", "note": "Over 8 values, with a standard error of about 0.02. In 3, the form leaves a lasting rearrangement of the film.", "r²SCAN": 0.02}, {"member": "In:Ga:Zn = 0:5:1, cooled at 10 K/ps", "note": "Over 8 values, with a standard error of about 0.02. In 1, the form leaves a lasting rearrangement of the film.", "r²SCAN": -0.03}]}, {"quantity": "the mean over a film of the change from the perfect film in the number of the cell's O other than a hydroxyl's with an initial-state shift of over +0.8 eV at charge +2", "methods_and_checks": ["Plane-wave PAW DFT in VASP 6.6.1, with the potentials In_d, Ga_d_GW, Zn, O and H, at 450 eV, in a periodic amorphous cell of about 72 metal atoms, made self-consistent at the one k-point (¼, ¼, ¼). Each run begins with a rough one in PBEsol, which in a charged cell gives a BRMIX warning, as it starts from neutral atoms. Every run is a single point at a structure that r²SCAN relaxed in our DFT code, in a cell that a learned potential had quenched. A defect's structure is a minimum from a search about one site. It needn't be the lowest there, nor its charge the stable one. The cell has one defect for about 100 O, and a uniform background cancels any charge. Its O are matched to the perfect film's by the least movement, which also names any vacant site, and a distance from the defect is from the nearest of that site and its H. r²SCAN and LAK are meta-GGAs, and HSE06 is a screened hybrid. A shift is a core electron's binding energy, as XPS sees it, less its element's mean in the perfect cell. An initial-state shift has no hole, and is that of the depth of r²SCAN's 1s level, for the metals too. A shift with the hole comes from the cost in total energy of taking an electron from one atom's O 1s, In 3d, Ga 2p or Zn 2p shell and out of the cell, while the valence electrons relax, without spin, and the atoms and the other core electrons are held. That cost less the 1s level's depth is set against its mean over eight O, or two atoms of that metal, drawn at random from the perfect cell, and the difference is added to the initial-state shift. A defect's cell is aligned with the perfect one on the levels of the half of the atoms that lie furthest from the defect. The atoms described are any hydroxyl's O, the nearest metal to any H on metal and, where electrons are trapped, the nearby metal or pair of metals whose spheres gain most s electrons in r²SCAN. Beside an H, those must also match the metals that hold the electrons in our DFT code. If that leaves no O or no metal, the most changed one is added, which is that within 4 Å whose 1s level the defect moves most, up or down. In, Ga and Zn count as bonded to O within 2.65, 2.35 and 2.5 Å, and to H within 2.45, 2.2 and 2.25, and H to O within 1.3. An initial-state shift can have the wrong sign beside a defect: in our first 450 or so defects, r²SCAN's hole added 0.4 to 1.0 eV at a hydroxyl, and took 0.3 to 1.0 eV from a metal with trapped electrons, 0.2 ± 0.1 from a hydride's metal and 0.1 ± 0.2 from an O beside a vacancy. Beside a charged defect that was alone, with no free carriers, the shifts would be roughly 0.2 eV higher for each positive charge and lower for each negative one, which can be 100% of them, and that isn't added. The few drawn atoms leave the zero of the shifts with a hole unsure by about 0.04 eV, or 8% of a shift of 0.5 eV. In five defects' cells, a cutoff of 600 eV or four k-points moved r²SCAN's shifts by at most 0.01 eV, or 2% of their mean size. Between gases, such shifts were within about 5% of those of PySCF with all electrons, though each metal had only two or three gases. No larger cell was tried, and no second code has repeated a film. Against hydroxyls' measured O 1s shifts in eight crystalline hydroxides and oxyhydroxides, r²SCAN's were 14% (0.16 eV) off on average, mostly too small, which passes our bar of 25%. LAK's and HSE06's were 12% off. In amorphous InGaZnO₄, ZnGa₂O₄ and ZnAl₂O₄, seven separations of O 1s from a metal's line, less the same in that metal's own oxide, were 92% (0.23 eV) off in r²SCAN, which misses that bar, though the sources themselves scatter by 0.1 to 0.3 eV. The shifts of metal–metal bonds in GaSe and InSe had the right sign and were 33% too small, but are too few for a test. No shift at a vacancy or a hydride was checked. Sites with no such form, which can be most of them, give no value. Two sites that lead to one form count once, and a quantity is over those that have it in all its methods. The methods share their atoms, so they can agree on a difference that is only the sample's scatter."], "members": [{"member": "In:Ga:Zn = 5:0:1, cooled at 30 K/ps", "note": "Over 7 values, with a standard error of about 0.20. In 1, the form leaves a lasting rearrangement of the film.", "r²SCAN": 0.43}, {"member": "In:Ga:Zn = 4:1:1, cooled at 10 K/ps", "note": "Over 7 values, with a standard error of about 0.30. In 1, the form leaves a lasting rearrangement of the film. In 1, the form relaxes to another structure in HSE06.", "r²SCAN": 0.57}, {"member": "In:Ga:Zn = 3:2:1, cooled at 10 K/ps", "note": "Over 8 values, with a standard error of about 0.40.", "r²SCAN": 0.88}, {"member": "In:Ga:Zn = 2:3:1, cooled at 10 K/ps", "note": "Over 8 values, with a standard error of about 0.29. In 1, the form leaves a lasting rearrangement of the film.", "r²SCAN": 0.88}, {"member": "In:Ga:Zn = 1:4:1, cooled at 10 K/ps", "note": "Over 9 values, with a standard error of about 0.65. In 1, the form lies over another that a wider search found at its site. In 1, the form leaves a lasting rearrangement of the film. In 1, the form relaxes to another structure in HSE06.", "r²SCAN": 1.67}, {"member": "In:Ga:Zn = 0:5:1, cooled at 10 K/ps", "note": "Over 8 values, with a standard error of about 0.62.", "r²SCAN": 2.25}]}, {"quantity": "the mean over a film of the change from the perfect film in the number of the cell's O with an initial-state shift of over +0.8 eV at charge 0", "methods_and_checks": ["Plane-wave PAW DFT in VASP 6.6.1, with the potentials In_d, Ga_d_GW, Zn, O and H, at 450 eV, in a periodic amorphous cell of about 72 metal atoms, made self-consistent at the one k-point (¼, ¼, ¼). Each run begins with a rough one in PBEsol, which in a charged cell gives a BRMIX warning, as it starts from neutral atoms. Every run is a single point at a structure that r²SCAN relaxed in our DFT code, in a cell that a learned potential had quenched. A defect's structure is a minimum from a search about one site. It needn't be the lowest there, nor its charge the stable one. The cell has one defect for about 100 O, and a uniform background cancels any charge. Its O are matched to the perfect film's by the least movement, which also names any vacant site, and a distance from the defect is from the nearest of that site and its H. r²SCAN and LAK are meta-GGAs, and HSE06 is a screened hybrid. A shift is a core electron's binding energy, as XPS sees it, less its element's mean in the perfect cell. An initial-state shift has no hole, and is that of the depth of r²SCAN's 1s level, for the metals too. A shift with the hole comes from the cost in total energy of taking an electron from one atom's O 1s, In 3d, Ga 2p or Zn 2p shell and out of the cell, while the valence electrons relax, without spin, and the atoms and the other core electrons are held. That cost less the 1s level's depth is set against its mean over eight O, or two atoms of that metal, drawn at random from the perfect cell, and the difference is added to the initial-state shift. A defect's cell is aligned with the perfect one on the levels of the half of the atoms that lie furthest from the defect. The atoms described are any hydroxyl's O, the nearest metal to any H on metal and, where electrons are trapped, the nearby metal or pair of metals whose spheres gain most s electrons in r²SCAN. Beside an H, those must also match the metals that hold the electrons in our DFT code. If that leaves no O or no metal, the most changed one is added, which is that within 4 Å whose 1s level the defect moves most, up or down. In, Ga and Zn count as bonded to O within 2.65, 2.35 and 2.5 Å, and to H within 2.45, 2.2 and 2.25, and H to O within 1.3. An initial-state shift can have the wrong sign beside a defect: in our first 450 or so defects, r²SCAN's hole added 0.4 to 1.0 eV at a hydroxyl, and took 0.3 to 1.0 eV from a metal with trapped electrons, 0.2 ± 0.1 from a hydride's metal and 0.1 ± 0.2 from an O beside a vacancy. Beside a charged defect that was alone, with no free carriers, the shifts would be roughly 0.2 eV higher for each positive charge and lower for each negative one, which can be 100% of them, and that isn't added. The few drawn atoms leave the zero of the shifts with a hole unsure by about 0.04 eV, or 8% of a shift of 0.5 eV. In five defects' cells, a cutoff of 600 eV or four k-points moved r²SCAN's shifts by at most 0.01 eV, or 2% of their mean size. Between gases, such shifts were within about 5% of those of PySCF with all electrons, though each metal had only two or three gases. No larger cell was tried, and no second code has repeated a film. Against hydroxyls' measured O 1s shifts in eight crystalline hydroxides and oxyhydroxides, r²SCAN's were 14% (0.16 eV) off on average, mostly too small, which passes our bar of 25%. LAK's and HSE06's were 12% off. In amorphous InGaZnO₄, ZnGa₂O₄ and ZnAl₂O₄, seven separations of O 1s from a metal's line, less the same in that metal's own oxide, were 92% (0.23 eV) off in r²SCAN, which misses that bar, though the sources themselves scatter by 0.1 to 0.3 eV. The shifts of metal–metal bonds in GaSe and InSe had the right sign and were 33% too small, but are too few for a test. No shift at a vacancy or a hydride was checked. Sites with no such form, which can be most of them, give no value. Two sites that lead to one form count once, and a quantity is over those that have it in all its methods. The methods share their atoms, so they can agree on a difference that is only the sample's scatter."], "members": [{"member": "In:Ga:Zn = 5:0:1, cooled at 30 K/ps", "note": "Over 8 values, with a standard error of about 0.18. In 1, the form relaxes to another structure in HSE06. In 2, the form leaves a lasting rearrangement of the film.", "r²SCAN": 0.38}, {"member": "In:Ga:Zn = 4:1:1, cooled at 10 K/ps", "note": "Over 7 values, with a standard error of about 0.14. In 2, the form leaves a lasting rearrangement of the film.", "r²SCAN": 0.14}, {"member": "In:Ga:Zn = 3:2:1, cooled at 10 K/ps", "note": "Over 8 values, with a standard error of about 0.49. In 2, the form leaves a lasting rearrangement of the film.", "r²SCAN": 0.75}, {"member": "In:Ga:Zn = 2:3:1, cooled at 10 K/ps", "note": "Over 8 values, with a standard error of about 0.29. In 1, the form leaves a lasting rearrangement of the film.", "r²SCAN": 0.12}, {"member": "In:Ga:Zn = 1:4:1, cooled at 10 K/ps", "note": "Over 8 values, with a standard error of about 0.12. In 3, the form leaves a lasting rearrangement of the film.", "r²SCAN": 0.12}, {"member": "In:Ga:Zn = 0:5:1, cooled at 10 K/ps", "note": "Over 8 values, with a standard error of about 0.37. In 1, the form leaves a lasting rearrangement of the film.", "r²SCAN": -0.25}]}, {"quantity": "the mean over a film of the Ga 2p shift of the nearest metal to an H on metal at charge +2, with the hole, in eV", "methods_and_checks": ["Plane-wave PAW DFT in VASP 6.6.1, with the potentials In_d, Ga_d_GW, Zn, O and H, at 450 eV, in a periodic amorphous cell of about 72 metal atoms, made self-consistent at the one k-point (¼, ¼, ¼). Each run begins with a rough one in PBEsol, which in a charged cell gives a BRMIX warning, as it starts from neutral atoms. Every run is a single point at a structure that r²SCAN relaxed in our DFT code, in a cell that a learned potential had quenched. A defect's structure is a minimum from a search about one site. It needn't be the lowest there, nor its charge the stable one. The cell has one defect for about 100 O, and a uniform background cancels any charge. Its O are matched to the perfect film's by the least movement, which also names any vacant site, and a distance from the defect is from the nearest of that site and its H. r²SCAN and LAK are meta-GGAs, and HSE06 is a screened hybrid. A shift is a core electron's binding energy, as XPS sees it, less its element's mean in the perfect cell. An initial-state shift has no hole, and is that of the depth of r²SCAN's 1s level, for the metals too. A shift with the hole comes from the cost in total energy of taking an electron from one atom's O 1s, In 3d, Ga 2p or Zn 2p shell and out of the cell, while the valence electrons relax, without spin, and the atoms and the other core electrons are held. That cost less the 1s level's depth is set against its mean over eight O, or two atoms of that metal, drawn at random from the perfect cell, and the difference is added to the initial-state shift. A defect's cell is aligned with the perfect one on the levels of the half of the atoms that lie furthest from the defect. The atoms described are any hydroxyl's O, the nearest metal to any H on metal and, where electrons are trapped, the nearby metal or pair of metals whose spheres gain most s electrons in r²SCAN. Beside an H, those must also match the metals that hold the electrons in our DFT code. If that leaves no O or no metal, the most changed one is added, which is that within 4 Å whose 1s level the defect moves most, up or down. In, Ga and Zn count as bonded to O within 2.65, 2.35 and 2.5 Å, and to H within 2.45, 2.2 and 2.25, and H to O within 1.3. An initial-state shift can have the wrong sign beside a defect: in our first 450 or so defects, r²SCAN's hole added 0.4 to 1.0 eV at a hydroxyl, and took 0.3 to 1.0 eV from a metal with trapped electrons, 0.2 ± 0.1 from a hydride's metal and 0.1 ± 0.2 from an O beside a vacancy. Beside a charged defect that was alone, with no free carriers, the shifts would be roughly 0.2 eV higher for each positive charge and lower for each negative one, which can be 100% of them, and that isn't added. The few drawn atoms leave the zero of the shifts with a hole unsure by about 0.04 eV, or 8% of a shift of 0.5 eV. In five defects' cells, a cutoff of 600 eV or four k-points moved r²SCAN's shifts by at most 0.01 eV, or 2% of their mean size. Between gases, such shifts were within about 5% of those of PySCF with all electrons, though each metal had only two or three gases. No larger cell was tried, and no second code has repeated a film. Against hydroxyls' measured O 1s shifts in eight crystalline hydroxides and oxyhydroxides, r²SCAN's were 14% (0.16 eV) off on average, mostly too small, which passes our bar of 25%. LAK's and HSE06's were 12% off. In amorphous InGaZnO₄, ZnGa₂O₄ and ZnAl₂O₄, seven separations of O 1s from a metal's line, less the same in that metal's own oxide, were 92% (0.23 eV) off in r²SCAN, which misses that bar, though the sources themselves scatter by 0.1 to 0.3 eV. The shifts of metal–metal bonds in GaSe and InSe had the right sign and were 33% too small, but are too few for a test. No shift at a vacancy or a hydride was checked. Sites with no such form, which can be most of them, give no value. Two sites that lead to one form count once, and a quantity is over those that have it in all its methods. The methods share their atoms, so they can agree on a difference that is only the sample's scatter."], "members": [{"member": "In:Ga:Zn = 3:2:1, cooled at 10 K/ps", "note": "Over 4 values, with a standard error of about 0.06.", "r²SCAN": 0.23, "LAK": 0.24, "HSE06": 0.23}, {"member": "In:Ga:Zn = 2:3:1, cooled at 10 K/ps", "note": "Over 8 values, with a standard error of about 0.09. In 1, the form leaves a lasting rearrangement of the film.", "r²SCAN": 0.2, "LAK": 0.19, "HSE06": 0.2}, {"member": "In:Ga:Zn = 1:4:1, cooled at 10 K/ps", "note": "Over 7 values, with a standard error of about 0.11. In 1, the form lies over another that a wider search found at its site. In 1, the form leaves a lasting rearrangement of the film.", "r²SCAN": 0.1, "LAK": 0.11, "HSE06": 0.1}, {"member": "In:Ga:Zn = 0:5:1, cooled at 10 K/ps", "note": "Over 8 values, with a standard error of about 0.09.", "r²SCAN": 0.34, "LAK": 0.32, "HSE06": 0.35}], "agreement": {"margin": 0.15, "all methods": {"on_each_member's_sign": {"agree": 3, "disagree": 0, "too_close_to_tell": 1}, "on_each_pair's_order": {"agree": 1, "disagree": 0, "too_close_to_tell": 5}}, "LAK against r²SCAN": {"on_each_member's_sign": {"agree": 3, "disagree": 0, "too_close_to_tell": 1}, "on_each_pair's_order": {"agree": 1, "disagree": 0, "too_close_to_tell": 5}, "mean_difference": -0.0025, "mean_absolute_difference_as_percent_of_the_mean_size": 5.7, "mean_absolute_difference_in_changes_between_members_as_percent_of_their_mean_size": null}, "HSE06 against r²SCAN": {"on_each_member's_sign": {"agree": 3, "disagree": 0, "too_close_to_tell": 1}, "on_each_pair's_order": {"agree": 1, "disagree": 0, "too_close_to_tell": 5}, "mean_difference": 0.0025, "mean_absolute_difference_as_percent_of_the_mean_size": 1.1, "mean_absolute_difference_in_changes_between_members_as_percent_of_their_mean_size": null}}}, {"quantity": "the mean over a film of the Ga 2p shift of the nearest metal to an H on metal at charge 0, with the hole, in eV", "methods_and_checks": ["Plane-wave PAW DFT in VASP 6.6.1, with the potentials In_d, Ga_d_GW, Zn, O and H, at 450 eV, in a periodic amorphous cell of about 72 metal atoms, made self-consistent at the one k-point (¼, ¼, ¼). Each run begins with a rough one in PBEsol, which in a charged cell gives a BRMIX warning, as it starts from neutral atoms. Every run is a single point at a structure that r²SCAN relaxed in our DFT code, in a cell that a learned potential had quenched. A defect's structure is a minimum from a search about one site. It needn't be the lowest there, nor its charge the stable one. The cell has one defect for about 100 O, and a uniform background cancels any charge. Its O are matched to the perfect film's by the least movement, which also names any vacant site, and a distance from the defect is from the nearest of that site and its H. r²SCAN and LAK are meta-GGAs, and HSE06 is a screened hybrid. A shift is a core electron's binding energy, as XPS sees it, less its element's mean in the perfect cell. An initial-state shift has no hole, and is that of the depth of r²SCAN's 1s level, for the metals too. A shift with the hole comes from the cost in total energy of taking an electron from one atom's O 1s, In 3d, Ga 2p or Zn 2p shell and out of the cell, while the valence electrons relax, without spin, and the atoms and the other core electrons are held. That cost less the 1s level's depth is set against its mean over eight O, or two atoms of that metal, drawn at random from the perfect cell, and the difference is added to the initial-state shift. A defect's cell is aligned with the perfect one on the levels of the half of the atoms that lie furthest from the defect. The atoms described are any hydroxyl's O, the nearest metal to any H on metal and, where electrons are trapped, the nearby metal or pair of metals whose spheres gain most s electrons in r²SCAN. Beside an H, those must also match the metals that hold the electrons in our DFT code. If that leaves no O or no metal, the most changed one is added, which is that within 4 Å whose 1s level the defect moves most, up or down. In, Ga and Zn count as bonded to O within 2.65, 2.35 and 2.5 Å, and to H within 2.45, 2.2 and 2.25, and H to O within 1.3. An initial-state shift can have the wrong sign beside a defect: in our first 450 or so defects, r²SCAN's hole added 0.4 to 1.0 eV at a hydroxyl, and took 0.3 to 1.0 eV from a metal with trapped electrons, 0.2 ± 0.1 from a hydride's metal and 0.1 ± 0.2 from an O beside a vacancy. Beside a charged defect that was alone, with no free carriers, the shifts would be roughly 0.2 eV higher for each positive charge and lower for each negative one, which can be 100% of them, and that isn't added. The few drawn atoms leave the zero of the shifts with a hole unsure by about 0.04 eV, or 8% of a shift of 0.5 eV. In five defects' cells, a cutoff of 600 eV or four k-points moved r²SCAN's shifts by at most 0.01 eV, or 2% of their mean size. Between gases, such shifts were within about 5% of those of PySCF with all electrons, though each metal had only two or three gases. No larger cell was tried, and no second code has repeated a film. Against hydroxyls' measured O 1s shifts in eight crystalline hydroxides and oxyhydroxides, r²SCAN's were 14% (0.16 eV) off on average, mostly too small, which passes our bar of 25%. LAK's and HSE06's were 12% off. In amorphous InGaZnO₄, ZnGa₂O₄ and ZnAl₂O₄, seven separations of O 1s from a metal's line, less the same in that metal's own oxide, were 92% (0.23 eV) off in r²SCAN, which misses that bar, though the sources themselves scatter by 0.1 to 0.3 eV. The shifts of metal–metal bonds in GaSe and InSe had the right sign and were 33% too small, but are too few for a test. No shift at a vacancy or a hydride was checked. Sites with no such form, which can be most of them, give no value. Two sites that lead to one form count once, and a quantity is over those that have it in all its methods. The methods share their atoms, so they can agree on a difference that is only the sample's scatter."], "members": [{"member": "In:Ga:Zn = 3:2:1, cooled at 10 K/ps", "note": "Over 9 values, with a standard error of about 0.05. In 4, the form leaves a lasting rearrangement of the film.", "r²SCAN": -0.02, "LAK": -0.02, "HSE06": -0.02}, {"member": "In:Ga:Zn = 2:3:1, cooled at 10 K/ps", "note": "Over 9 values, with a standard error of about 0.07. In 1, the form leaves a lasting rearrangement of the film.", "r²SCAN": -0.2, "LAK": -0.21, "HSE06": -0.22}, {"member": "In:Ga:Zn = 1:4:1, cooled at 10 K/ps", "note": "Over 11 values, with a standard error of about 0.06. In 4, the form leaves a lasting rearrangement of the film.", "r²SCAN": -0.14, "LAK": -0.14, "HSE06": -0.16}, {"member": "In:Ga:Zn = 0:5:1, cooled at 10 K/ps", "note": "Over 16 values, with a standard error of about 0.06. In 2, the form leaves a lasting rearrangement of the film.", "r²SCAN": -0.11, "LAK": -0.11, "HSE06": -0.11}], "agreement": {"margin": 0.1, "all methods": {"on_each_member's_sign": {"agree": 3, "disagree": 0, "too_close_to_tell": 1}, "on_each_pair's_order": {"agree": 2, "disagree": 0, "too_close_to_tell": 4}}, "LAK against r²SCAN": {"on_each_member's_sign": {"agree": 3, "disagree": 0, "too_close_to_tell": 1}, "on_each_pair's_order": {"agree": 2, "disagree": 0, "too_close_to_tell": 4}, "mean_difference": -0.0025, "mean_absolute_difference_as_percent_of_the_mean_size": 2.1, "mean_absolute_difference_in_changes_between_members_as_percent_of_their_mean_size": null}, "HSE06 against r²SCAN": {"on_each_member's_sign": {"agree": 3, "disagree": 0, "too_close_to_tell": 1}, "on_each_pair's_order": {"agree": 2, "disagree": 0, "too_close_to_tell": 4}, "mean_difference": -0.01, "mean_absolute_difference_as_percent_of_the_mean_size": 8.5, "mean_absolute_difference_in_changes_between_members_as_percent_of_their_mean_size": null}}}]}